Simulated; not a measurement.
{"formula": "Mg4ZrN4", "space_group": "P-1", "property": "electric field gradients and quadrupole couplings", "method": {"name": "r²SCAN", "program": "dft", "known_error": "In our tests on 74 crystals, 83 quadrupole couplings of various elements lay typically 10% from the measured ones, and within 25% four times in five, though small ones can be far off."}, "notes": ["The gradients are for atoms at rest. Vzz is the tensor's principal value of largest size. A coupling is the size of eQVzz/h, for the isotope's tabulated quadrupole moment Q (Stone, IAEA, INDC(NDS)-0833, 2021). A site's number counts its element's sites in the structure's order.", "The remaining notes are on the crystal's structure and ground state.", "The gap in r²SCAN is typically 20 to 30% too narrow, by our tests."], "caution": "Some of these results are doubtful; see the notes after them.", "structure": {"cell": {"a": 5.596, "b": 5.639, "c": 8.385, "alpha": 70.53, "beta": 81.18, "gamma": 67.37}, "sites": [["Mg", "2i", 0.2175, 0.3341, 0.2824], ["Mg", "2i", 0.2402, 0.5535, 0.9287], ["Mg", "2i", 0.2445, 0.9963, 0.0808], ["Mg", "2i", 0.2572, 0.7359, 0.5003], ["Zr", "2i", 0.2306, 0.1092, 0.7172], ["N", "2i", 0.0056, 0.0846, 0.3043], ["N", "2i", 0.0219, 0.3168, 0.8826], ["N", "2i", 0.3465, 0.3388, 0.4947], ["N", "2i", 0.4952, 0.8009, 0.8993]], "relaxed_in": "r²SCAN", "starting_structure": "a calculated one from the Materials Project"}, "values": {"sites": {"Mg1": {"Vzz_1e21_V_per_m2": -1.98, "asymmetry": 0.26, "isotope": "25Mg", "quadrupole_coupling_size_MHz": 9.53, "highest_NQR_line_MHz": 2.82}, "Mg2": {"Vzz_1e21_V_per_m2": 0.86, "asymmetry": 0.28, "isotope": "25Mg", "quadrupole_coupling_size_MHz": 4.12, "highest_NQR_line_MHz": 1.22}, "Mg3": {"Vzz_1e21_V_per_m2": -1.78, "asymmetry": 0.55, "isotope": "25Mg", "quadrupole_coupling_size_MHz": 8.55, "highest_NQR_line_MHz": 2.43}, "Mg4": {"Vzz_1e21_V_per_m2": 1.88, "asymmetry": 0.99, "isotope": "25Mg", "quadrupole_coupling_size_MHz": 9.03, "highest_NQR_line_MHz": 2.39}, "Zr": {"Vzz_1e21_V_per_m2": -13.3, "asymmetry": 0.53, "isotope": "91Zr", "quadrupole_coupling_size_MHz": 56.6, "highest_NQR_line_MHz": 16.2}, "N1": {"Vzz_1e21_V_per_m2": 2.5, "asymmetry": 0.95, "Vzz_axis": "at 89° to its shortest bond (to Zr)", "isotope": "14N", "quadrupole_coupling_size_MHz": 1.24, "highest_NQR_line_MHz": 1.22}, "N2": {"Vzz_1e21_V_per_m2": -2.44, "asymmetry": 0.97, "isotope": "14N", "quadrupole_coupling_size_MHz": 1.2, "highest_NQR_line_MHz": 1.19}, "N3": {"Vzz_1e21_V_per_m2": -2.48, "asymmetry": 0.54, "Vzz_axis": "at 85° to its shortest bond (to Mg)", "isotope": "14N", "quadrupole_coupling_size_MHz": 1.22, "highest_NQR_line_MHz": 1.08}, "N4": {"Vzz_1e21_V_per_m2": -2.31, "asymmetry": 0.21, "Vzz_axis": "at 28° to its shortest bond (to Zr)", "isotope": "14N", "quadrupole_coupling_size_MHz": 1.14, "highest_NQR_line_MHz": 0.916}}}, "ground_state": {"method": "r²SCAN", "program": "dft", "energy_above_hull_meV_per_atom": 115, "magnetic_order": "none"}, "notes_on_the_results": {"notes": ["By Löwdin's projections, N1's p orbital along the axis of Vzz holds 1.57 electrons, and the two across it 1.61 each on average; N2's p orbital along the axis of Vzz holds 1.60 electrons, and the two across it 1.60 each on average; N3's p orbital along the axis of Vzz holds 1.60 electrons, and the two across it 1.57 each on average. These counts move charge from anions to cations, so they compare only between sites with like neighbours, and to about 0.03 electron. In our tests an imbalance of under 0.2 electron followed the gradient poorly.", "Where the asymmetry is near 1, Vzz's sign and axis say little."]}, "run_times": {"this_property": ["r²SCAN single point with electric field gradients (18 atoms, 196 k-points): 9 s on 16 vCPUs (AMD EPYC).", "r²SCAN single point (18 atoms, 196 k-points): 14 s on 16 vCPUs (AMD EPYC).", "Together these used 6.1 vCPU-minutes."]}}